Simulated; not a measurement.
{"formula": "VO2", "space_group": "I4/m", "property": "refractive index and optical absorption", "method": {"name": "r²SCAN+U by independent particles, moved to HSE06's gap, without excitons, local fields, phonons or spin–orbit coupling", "program": "dft", "known_error": "We have no test on magnets, and in our tests on 54 other crystals with direct gaps over 1.2 eV, it missed the refractive index measured below the gap by 3% on average."}, "notes": ["HSE06 can hold up moments and open a false gap in a compound that is really a metal, as many with one d electron or a mixed valence are.", "The onsets share the error of HSE06's gap. In our tests on seven magnetic oxides of Ti or V, HSE06's gap was 0.9 to 2.2 eV wider than the measured one.", "Coordinates of k are in the reciprocal axes of the conventional cell.", "The remaining notes are on the crystal's structure and ground state.", "r²SCAN+U can choose the wrong magnetic order, or give one to a crystal that really has none.", "A U can give moments to a compound with one d electron that really has none, as it does the metal SrVO₃, and VO₂, whose ions really pair."], "caution": "Some of these results are doubtful; see the notes after them.", "values": {"refractive_index_at_long_wavelengths": 2.3, "electronic_permittivity": 5.31, "refractive_index_at_589_nm": 2.46, "refractive_index_at_589_nm_by_polarisation": {"across c": 2.47, "along c": 2.44}, "birefringence_at_long_wavelengths": 0.023, "birefringence_at_589_nm": 0.031, "abbe_number": null, "onset_of_direct_absorption_at_1_per_μm_eV": 2.61, "onset_above_band_gap_eV": 0.34, "onset_of_direct_absorption_at_10_per_μm_eV": 2.84, "direct_absorption_at_589_nm_per_μm": 0, "efficiency_of_an_ideal_solar_cell_0.5_μm_thick_by_direct_absorption_percent": 8.9}, "measured": ["Measured on VO2 (P21/c): electronic permittivity 12 (295 K, infrared micro-transmission).", "Measured on VO2 (P21/c): electronic permittivity 9.7.", "Measured on VO2 (P21/c): refractive index 2.51 (at 630 nm).", "Measured on VO2 (P21/c): refractive index 2.76 (at 3400 nm).", "Measured on VO2 (P21/c): refractive index 2.59."], "structure": {"cell": {"a": 9.791, "c": 3.011}, "sites": [["V", "8h", 0.1509, 0.3306, 0], ["O", "8h", 0.1591, 0.7923, 0], ["O", "8h", 0.1665, 0.5294, 0]], "relaxed_in": "r²SCAN+U (U = 1 eV on V)", "starting_structure": "a calculated one from the Alexandria database"}, "ground_state": {"method": "r²SCAN+U", "program": "dft", "energy_above_hull_meV_per_atom": 60, "magnetic_order": "ferromagnetic"}, "notes_on_the_results": {"notes": ["Every transition is moved up by 1.53 eV, which makes the least direct gap 2.59 eV, as in HSE06. The band gap in HSE06 is 2.27 eV, and without phonons nothing is absorbed between the two.", "The transition across r²SCAN+U's least direct gap, at a point near k = (1, 0, 0.23), is weak: its Kane energy 2|p|²/m is 0.06 eV, as a mean over polarisations (0.00 across c and 0.17 along c). The first transition at that point whose mean Kane energy is 1 eV or more lies 2.30 eV higher.", "The polarisations' onsets lie close together: their spread, from where one reaches 1 per μm to where all do, is 0.05 eV.", "Up to 10 eV, the mean ε₂, smoothed, has peaks of 2.4 at 3.3 eV, 2.1 at 4.1 eV, 7.6 at 5.9 eV and 6.8 at 8.6 eV.", "The mean index rises by 0.2289 from 656 to 486 nm, for an Abbe number of 6.4, which doesn't count, since the crystal absorbs at or near those wavelengths.", "Sunlight (AM1.5G) offers 9.5 mA/cm² above the band gap of 2.27 eV, of which a film 500 nm thick on a mirror, with no reflection at its front, absorbs 4.9 by direct transitions. With only the radiative loss of a perfect absorber with that gap, a film's efficiency would be 8.9%. With so indirect a gap a real film also absorbs with a phonon's help, as silicon does, and could be far more efficient. That is as uncertain as the absorption near the edge.", "The shift exceeds the gap that it corrects, so the strength of the absorption near the edge is uncertain. Where that absorption is strong, the index is uncertain too, even at long wavelengths. In a magnet one shift for all transitions is crude, and those within an ion's own shell, which colour many such crystals, are missing.", "The remaining notes are on the crystal's structure and ground state.", "The crystal lies 60 meV per atom above another structure of this formula, one from our own calculations in space group P2_1/c.", "Another structure of this formula, a measured one (COD 3000344) in space group P2_1/c, lies 51 meV per atom below the crystal.", "The gap depends on the magnetic order: on the k-points of the final runs in r²SCAN+U, an order with opposed spins at +7.9 meV per V has a gap about 0.4 eV wider than the given order's."]}, "run_times": {"this_property": ["HSE06 single point with band energies (12 atoms, 81 k-points, bands at 6 k-points, spin-polarised): 46 s on 16 vCPUs (AMD EPYC).", "r²SCAN+U single point with independent-particle optics, 2 runs (12 atoms, 320 k-points, spin-polarised): 25 s (1 k-point for the optics, 36 empty bands) and 2.1 min (54 empty bands) on 16 vCPUs (AMD EPYC).", "Together these used 52 vCPU-minutes."]}}